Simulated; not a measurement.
{"formula": "C6H3OP", "space_group": "Pnma", "property": "refractive index and optical absorption", "method": {"name": "r²SCAN+rVV10 by independent particles, moved to HSE06's gap, without excitons, local fields, phonons or spin–orbit coupling", "program": "dft", "known_error": "In our tests on three crystals of molecules or rare-gas atoms the refractive index was 6 to 9% too high, partly because their relaxed cells are denser than the measured ones."}, "notes": ["Local fields, which are strong in a molecule or a molecular ion, would lower the index most along its bonds, and can halve the birefringence, though they hardly changed a carbonate's.", "The onsets rest on HSE06's gap, which is too narrow in such crystals, and leave out excitons, which lower a real edge and so take back much of that error, or reverse it. In our two tests, that gap lay 0.3 and 0.4 eV above the measured edge of absorption.", "The remaining notes are on the crystal's structure and ground state.", "In a crystal of molecules, the gap in r²SCAN+rVV10 was typically 35 to 45% narrower than by G₀W₀ in our tests."], "values": {"refractive_index_at_long_wavelengths": 1.75, "electronic_permittivity": 3.05, "refractive_index_at_589_nm": 1.79, "refractive_index_at_589_nm_by_polarisation": {"along a": 1.81, "along b": 1.84, "along c": 1.71}, "birefringence_at_long_wavelengths": 0.117, "birefringence_at_589_nm": 0.134, "abbe_number": 25, "onset_of_direct_absorption_at_1_per_μm_eV": 5.06, "onset_above_band_gap_eV": 0.31, "onset_of_direct_absorption_at_10_per_μm_eV": 5.36, "direct_absorption_at_589_nm_per_μm": 0, "efficiency_of_an_ideal_solar_cell_0.5_μm_thick_by_direct_absorption_percent": 0.0}, "structure": {"cell": {"a": 6.759, "b": 9.63, "c": 9.12}, "sites": [["C", "4c", 0.1338, 0.25, 0.4749], ["C", "4c", 0.3086, 0.25, 0.5016], ["C", "8d", 0.11, 0.1078, 0.859], ["C", "8d", 0.1605, 0.0114, 0.783], ["H", "4c", -0.0216, 0.25, 0.4496], ["H", "8d", 0.2082, 0.5748, 0.7169], ["P", "4c", 0.0621, 0.25, 0.9698], ["O", "4c", 0.1815, 0.25, 0.1071]], "relaxed_in": "r²SCAN+rVV10", "starting_structure": "a measured one from the Crystallography Open Database"}, "ground_state": {"method": "r²SCAN+rVV10", "program": "dft", "energy_above_hull_meV_per_atom": 800, "magnetic_order": "none"}, "notes_on_the_results": {"notes": ["Every transition is moved up by 0.94 eV, which makes the least direct gap 4.75 eV, as in HSE06. That is also its band gap.", "The transition across r²SCAN+rVV10's least direct gap, at Γ, is forbidden or nearly so: its Kane energy 2|p|²/m is under 0.01 eV. The first transition at that point whose mean Kane energy is 1 eV or more lies 0.68 eV higher.", "Direct absorption that is under 1 per μm, but can still matter in a thick piece, begins at the least direct gap of 4.75 eV.", "Some polarisation reaches 1 per μm at 5.04 eV, and at 5.26 eV all of them do, a spread of 0.22 eV. By axis, it is first reached at 5.26 eV along a, 5.06 eV along b and 5.04 eV along c.", "Up to 12 eV, the mean ε₂, smoothed by 0.1 eV, has peaks of 4.4 at 5.7 eV, 5.4 at 6.4 eV, 3.9 at 7.9 eV and 2.1 at 9.0 eV.", "The remaining notes are on the crystal's structure and ground state.", "Its volume ends 5% smaller than in the measured structure from which it began. The calculation leaves out thermal and zero-point expansion."]}, "run_times": {"this_property": ["HSE06 single point with band energies (44 atoms, 12 k-points, bands at 6 k-points): 26 s on 16 vCPUs (AMD EPYC).", "r²SCAN+rVV10 single point with independent-particle optics (44 atoms, 36 k-points, 204 bands, k·p interpolation between the k-points): 38 s on 16 vCPUs (AMD EPYC).", "r²SCAN+rVV10 single point with independent-particle optics (44 atoms, 36 k-points, 1 k-point for the optics, 75 empty bands): 23 s on 16 vCPUs (AMD EPYC).", "Together these used 23 vCPU-minutes."]}}